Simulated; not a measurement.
{"formula": "CaY3Mg4", "space_group": "P4/mmm", "property": "orbital make-up of the electronic states", "method": {"name": "r²SCAN, with Löwdin's projections of the states", "program": "our DFT code", "known_error": "In our tests on 61 crystals, our DFT code and VASP agreed within 0.05 eV on a centre and 1 point on a share nine times in ten, but another choice of orbitals often changes a share by 10 to 60% of itself, and typically moves a centre by 0.1 eV, or by 0.3 for an early metal's d and 0.7 for a metal's p."}, "notes": ["Our DFT code projects the states on free atoms' orbitals, made orthogonal by Löwdin's method, and our own script averages over energy, so counts and shares are approximate.", "A shell's centre is the mean energy of the middle 80% of its filled states, over all its element's atoms, and its marks are the means around their 10% and 90% points. Its count includes its share of the bonds, so a formally empty shell has one too.", "Energies are from the Fermi level, and states are counted down to −17 eV. A shell may have gaps between its marks, so its centre is a mean and needn't be a level. Weight in a distant band can pull a mark far out, and the centre too.", "Densities of states are of both spins, and are converged to about 5%, except beside narrow peaks and in dips. Those at the Fermi level are averaged over about 0.1 eV, so beside a steep edge they take in its tail.", "The rest of the states lies in shells that aren't named, such as most elements' outer s, or in no orbital, as between the atoms. Most metals' empty p shells aren't projected on, so their neighbours' counts and shares take in part of that weight.", "The empty d shell of Ca is projected on for the shares, and not for the counts.", "The d shells of Ca and Y are wide enough to take in part of the neighbours' states, so their weight in the filled states and at the Fermi level can be too high."], "caution": "The crystal's structure or ground state is in some doubt; see the notes after the results.", "structure": {"cell": {"a": 5.437, "c": 7.717}, "sites": [["Ca", "1a", 0, 0, 0], ["Y", "1b", 0, 0, 0.5], ["Y", "1c", 0.5, 0.5, 0], ["Y", "1d", 0.5, 0.5, 0.5], ["Mg", "4i", 0, 0.5, 0.2555]], "relaxed_in": "r²SCAN", "starting_structure": "a calculated one from the Alexandria database"}, "values": {"filled_shells": {"Y 4d": {"electrons_per_atom": 2.5, "centre_eV": -1.04, "lower_mark_eV": -2.7, "upper_mark_eV": -0.2}}, "states_at_the_fermi_level_per_eV_per_atom": 0.74, "mean_states_per_eV_per_atom_in_ranges_from_the_fermi_level": {"−1.5 to 0 eV": 0.78, "−0.3 to 0 eV": 0.97, "0 to 0.3 eV": 0.72, "0 to 1.5 eV": 0.76}, "shares_at_the_fermi_level_percent": {"Y 4d": 59, "Ca 3d": 9, "the rest": 32}, "states_at_the_fermi_level_per_eV_per_atom_of_its_element": {"Ca 3d": 0.53, "Y 4d": 1.17}}, "ground_state": {"method": "r²SCAN", "program": "our DFT code", "energy_above_hull_meV_per_atom": 12, "magnetic_order": "ferromagnetic", "kind_of_order_is_decided_in_this_method": false}, "notes_on_the_results": {"notes": ["Within 1.5 eV of the Fermi level the density of states, per eV and atom and averaged over about 0.1 eV, is highest (1.20) at the upper end of that range. Within 1.5 eV of the Fermi level it is lowest (0.40) at the lower end of that range.", "The remaining notes are on the crystal's structure and ground state.", "The magnetic order is undecided, since a rougher run with opposed spins, which are slight within the atomic spheres, ended near or below parallel spins and wasn't followed up. DFT often gives a metal weak moments that the real one lacks, so this one's may not be real."]}, "run_times": {"this_property": ["Our DFT code, r²SCAN single point with density of states, 2 runs (8 atoms, 245 k-points, 1,296-point k-mesh for the density of states, spin-polarised): 26 to 32 s each on 16 vCPUs (AMD EPYC).", "Of these, the runs added for the analysis of the shells (methods run: r²SCAN) used 8.5 vCPU-minutes.", "Of these, the runs added for the analysis of the Fermi level (methods run: r²SCAN) used 6.9 vCPU-minutes.", "A calculation may also rest on runs that weren't added for it."]}}